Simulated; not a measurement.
{"formula": "BiTiSbO6", "space_group": "P312", "property": "Mössbauer parameters", "of": {"nucleus": "121Sb"}, "method": {"name": "r²SCAN", "program": "dft", "known_error": "In our tests its isomer shifts missed 16 measured ones by 0.5 mm/s on average, and its quadrupole couplings missed 83 measured ones of various elements, three of them Sb's, by 10% in the median."}, "notes": ["The parameters are for atoms at rest. Velocities are for the γ ray of 37.13 keV. The coupling is eQVzz, for the ground level's tabulated quadrupole moment Q of −543 mb (Stone, IAEA, INDC(NDS)-0833, 2021).", "The isomer shift is against InSb, from the density at the nucleus by a straight line that is fitted to the measured shifts of 16 sites. In our tests that line put InSb itself at +0.47 mm/s, and not at zero. How well it ranks similar crystals hasn't been tested.", "Spin–orbit coupling is left out, which can move the gradients at and beside Bi and Sb. In our tests it moved some heavy elements' by next to nothing, and Bi's in Bi₂Se₃ by over half.", "The remaining notes are on the crystal's structure and ground state.", "With spin–orbit coupling a gap in r²SCAN is usually too narrow, so it needn't be nearer the real one than the gap without."], "values": {"sites": {"Sb": {"isomer_shift_mm_per_s": 8.06, "quadrupole_coupling_mm_per_s": -1.23, "Vzz_1e21_V_per_m2": 2.8, "asymmetry": 0, "Vzz_axis": "along c"}}}, "structure": {"cell": {"a": 5.231, "c": 4.961}, "sites": [["Bi", "1a", 0, 0, 0], ["Ti", "1d", "1/3", "2/3", 0.5], ["Sb", "1f", "2/3", "1/3", 0.5], ["O", "6l", 0.0022, 0.3715, 0.2825]], "relaxed_in": "r²SCAN", "starting_structure": "a calculated one, made by putting other elements into a structure from the Materials Project or the Crystallography Open Database and relaxing it with the learned potential PET-OMat"}, "ground_state": {"method": "r²SCAN", "program": "dft", "energy_above_hull_meV_per_atom": 27, "magnetic_order": "none"}, "notes_on_the_results": {"notes": ["By Löwdin's projections, Sb's valence shell holds 0.99 s and 1.78 p electrons, of which the p orbital along the axis of Vzz holds 0.58 electrons, and the two across it 0.60 each on average. These counts move charge from anions to cations, so they compare only between sites with like neighbours, and to about 0.03 electron. In our tests an imbalance of under 0.2 electron followed the gradient poorly. In a few test crystals an s electron was worth about −19 mm/s of shift, and a p electron +1.", "The remaining notes are on the crystal's structure and ground state.", "Without spin–orbit coupling, a wide gap in r²SCAN of an oxide of Bi is typically within about 10% of the measured edge of absorption."]}, "run_times": {"this_property": ["r²SCAN single point with electric field gradients (9 atoms, 392 k-points): 8 s on 4 vCPUs (AMD EPYC).", "r²SCAN single point (9 atoms, 392 k-points): 14 s on 4 vCPUs (AMD EPYC).", "Together these used 88 vCPU-seconds."]}}